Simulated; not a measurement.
{"formula": "BaAgZn2", "space_group": "Pmmn", "property": "optical response and colour of a metal", "method": {"name": "r²SCAN", "program": "dft", "known_error": "In our tests on 21 metals, its reflectance near 633 nm missed the measured one by 4 percentage points in the median, but by 19 to 28 in copper, TiN and AuAl₂, and in an earlier test by 38 in VN."}, "notes": ["The spectrum is that of independent particles, without local fields or spin–orbit coupling. The free electrons' damping isn't calculated, but taken as 0.1 eV. The transitions between bands are smeared by 0.1 eV, and their lifetimes, which would smooth peaks and dips, are left out.", "A reflectance is a flat surface's at normal incidence, and the colour is that of its mirror reflection in daylight. They and ε are means over polarisations. The film is free-standing and has that mean ε, and the sunlight is AM1.5G. The sphere is far smaller than the wavelength, and a value for a range is a mean over photon energy. The dip is the lowest clear local minimum from 390 to 750 nm, and its place is only rough.", "r²SCAN puts the filled d bands of Ag too high, so any transitions from them begin too low, in a true metal by some tenths of an eV.", "The lowest plasmon is taken as the first energy at which ε₁ rises through zero with an ε₂ under 2, or under 5 if that zero is sharp. The strongest peak of energy loss can lie far higher. Over 8 eV ε₁ often grazes zero, so the plasmon can be many eV wide, and another zero could have counted. Its energy hasn't been tested against measurement."], "structure": {"origin_choice": 2, "cell": {"a": 4.44, "b": 7.415, "c": 6.211}, "sites": [["Ba", "2a", 0.25, 0.25, 0.0982], ["Ag", "2b", 0.25, 0.75, 0.3669], ["Zn", "4e", 0.25, 0.0505, 0.6012]], "relaxed_in": "r²SCAN", "starting_structure": "a calculated one from the Alexandria database"}, "values": {"unscreened_plasma_energy_of_free_electrons_eV": 4.55, "least_unscreened_plasma_energy_over_polarisations_eV": 2.34, "polarisation_of_plasmon_and_onset": "along a", "lowest_plasmon_eV": 8.07, "interband_onset_eV": null, "reflectance_percent": {"450 nm": 49, "550 nm": 62, "633 nm": 66, "650 nm": 67}, "permittivity_at_633_nm": {"ε1": -6.8, "ε2": 11}, "dip_in_reflectance": {"wavelength_nm": 420, "reflectance_percent": 38}, "interband_ε2": {"0.5 eV": 71, "0.75 eV": 32, "1 eV": 23, "1.25 eV": 17, "1.5 eV": 15, "2 eV": 10, "3 eV": 7.1, "5 eV": 3.7}, "plasmonic_quality_−ε1/ε2_at_633_nm": 0.64, "colour_CIELAB": {"L*": 83, "a*": -3, "b*": 12, "C*": 12}, "sunlight_absorbed_by_an_opaque_piece_percent": 35, "daylight_through_a_10_nm_film_percent": 39, "width_of_hyperbolic_range_eV": 0.0, "absorption_of_a_small_sphere_in_water_um2_per_um3": {"400 to 700 nm": 30, "700 to 1350 nm": 4.5}, "mean_interband_ε2_from_800_to_2500_nm": 27}, "ground_state": {"method": "r²SCAN", "program": "dft", "energy_above_hull_meV_per_atom": 70, "magnetic_order": "none"}, "notes_on_the_results": {"notes": ["The free electrons' plasma energy is 4.55 eV (5.5 along a, 5.1 along b and 2.3 along c). The plasmon is given for light polarised along a, where the crystal conducts best. With the transitions between bands, the lowest plasmon lies at 8.07 eV, where that polarisation's ε₁ rises through zero and ε₂, with the free electrons' part, is 1.1.", "Up to 8 eV, the mean ε₂ of the transitions between bands has local peaks of 8.9 at 3.3 eV and 3.9 at 5.2 eV. For light polarised along a, the ε₂ of the transitions between bands is already over 1 at 0.3 eV, the lowest energy that is looked at, so no onset is given. A clear window, in which it stays under 1 just above the plasmon, is looked for only where the plasmon lies under 5 eV.", "At 633 nm, by axis, ε is −14 + 5.8i along a, −8.5 + 9.0i along b and 2.0 + 17i along c. Depending on the polarisation, it reflects 83% along a, 66% along b and 49% along c, a contrast of 33 points by the unrounded values.", "Between 0.5 and 5 eV, a small sphere of it in water absorbs with its most prominent peak at 4.34 eV, where its cross-section for each volume is 120 μm² per μm³ and ε is −2.3 + 2.8i. The sphere's plasmon needs ε₁ near −3.5 and a small ε₂.", "From 0.73 eV to 2.19 eV, ε₁ is negative for one polarisation and positive for another, and that is the widest of several such stretches. But to count as hyperbolic it has to be larger in size than ε₂ in both, and no such range is 0.05 eV wide. Within that stretch it comes nearest at 1.40 eV, where ε is −30 + 14i along a, −15 + 17i along b and 11 + 16i along c."]}, "run_times": {"this_property": ["r²SCAN single point with independent-particle optics (8 atoms, 280 k-points, 140-point k-mesh for the optics, 122 bands, k·p interpolation between the k-points): 1.9 min on 4 vCPUs (Intel Xeon)."]}}